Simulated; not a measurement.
{"formula": "Fe5Co", "space_group": "Cmmm", "property": "surface energy and work function", "of": {"face": "(1 3 0)", "terminations": ["3 Fe, with Fe2Co at 1.42 Å beneath it as cut", "Fe2Co, with 3 Fe at 1.43 Å beneath it as cut"]}, "method": {"name": "r²SCAN on a slab", "program": "dft", "known_error": "In our r²SCAN tests on four faces of Fe and Ni, work functions were 0.25 to 1.0 eV too low, and Fe's mean surface energy matched measurement; other magnets' are untested."}, "notes": ["The slab was started in the crystal's magnetic order, and no other was tried at the face.", "The surface stress is rough: in our test on one face of a metal, it went from 0.8 to 1.9 N/m with the mesh and the thickness.", "The moments are sizes, for each element's outermost atoms, however deep those lie. Each is within a sphere whose radius is about 0.4 of its atom's shortest bond, so a change in that bond at the face changes the value by that alone.", "The cut breaks 49.3 Fe–Fe (2.47 to 2.89 Å) and 24.7 Fe–Co (2.44 to 2.86 Å) bonds per nm², for the two new faces together.", "The slab's two sides differ, so its energy and stress are their means, and any pair of numbers is in the order of the terminations.", "The slab is bare and stoichiometric. A learned potential (PET-OMat) chose its cut and starting positions, from which r²SCAN relaxed it, with its middle held. A reconstruction may have been missed, and no other thickness was tried.", "The remaining notes are on the crystal's structure and ground state.", "r²SCAN puts the magnetic metals Cr, Fe and Co too low in energy beside many of their compounds, so one that has been made can seem unstable, most of all where that element is among its competing phases.", "r²SCAN can give a metal moments that are too large, or that the real one lacks, and can choose the wrong order."], "structure": {"cell": {"a": 4.028, "b": 12.098, "c": 2.844}, "sites": [["Fe", "2a", 0, 0, 0], ["Fe", "4i", 0, 0.3358, 0], ["Fe", "4j", 0, 0.168, 0.5], ["Co", "2c", 0.5, 0, 0.5]], "relaxed_in": "r²SCAN", "starting_structure": "a calculated one from the Alexandria database", "slab": {"atoms": 24, "thickness_A": 11.4, "surface_cell": {"a": 2.84, "b": 8.55, "gamma": 90.0}}}, "values": {"mean_surface_energy_J_per_m2": 2.64, "work_function_eV": [3.71, 3.78], "mean_tensile_surface_stress_averaged_over_directions_N_per_m": 2.1, "outer_atoms_move_out_from_slab_middle_A": [{"Fe": -0.05}, {"Fe": 0.0, "Co": -0.07}], "moment_within_spheres_of_topmost_atoms_μB": [{"Fe": 3.19, "Co": 1.93}, {"Fe": 3.16, "Co": 2.05}], "their_moment_within_spheres_in_the_crystal_μB": [{"Fe": 2.84, "Co": 1.92}, {"Fe": 2.74, "Co": 1.92}]}, "ground_state": {"method": "r²SCAN", "program": "dft", "energy_above_hull_meV_per_atom": 5, "magnetic_order": "ferromagnetic"}, "notes_on_the_results": {"notes": ["Another cut of this face gives 2.74 J/m², as the mean of its two sides.", "Another cut of this face gives 2.71 J/m²."]}, "run_times": {"this_property": ["The learned potential PET-OMat, first guess at the structure, which DFT may not use (6 atoms): 8 s on 4 vCPUs (Intel Xeon).", "The learned potential PET-OMat, screening and relaxations of candidate slabs, 3 runs (at most 96 atoms): from 34 s (1 face) to 2.3 min (13 faces) on 16 vCPUs, summing to 3.5 min.", "r²SCAN relaxation in a fixed cell (12 atoms, 117 k-points, spin-polarised, cell with vacuum, 4 steps): 77 s on 4 vCPUs (AMD EPYC).", "r²SCAN relaxation in a fixed cell, 4 runs (spin-polarised, cell with vacuum): from 45 s (18 atoms, 78 k-points, 4 steps) to 5.5 min (48 atoms, 39 k-points, 5 steps) on 16 vCPUs, summing to 10 min.", "r²SCAN relaxation in a fixed cell (24 atoms, 65 k-points, spin-polarised, cell with vacuum, 8 steps): 10 s on one H100 GPU.", "r²SCAN single point, 5 runs (spin-polarised): from 73 s (6 atoms, 3,059 k-points) to 13 min (24 atoms, 133 k-points, cell with vacuum) on 4 vCPUs, summing to 19 min.", "r²SCAN single point, 6 runs (spin-polarised): from 40 s (6 atoms, 2,907 k-points) to 7.3 min (48 atoms, 76 k-points, cell with vacuum) on 16 vCPUs, summing to 17 min.", "Together these used 9.6 vCPU-hours and 10 s of an H100.", "These runs were for 6 cuts of its faces together."]}}